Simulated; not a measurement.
{"material": "amorphous Fe₅₈B₂₄Co₁₈", "nominal_atomic_percent": {"B": 24.0, "Co": 18.0, "Fe": 58.0}, "how_its_cells_were_made": "The learned potential PET-OMat-S 1.0 cooled 4 melts of about 100 atoms (starting temperature 2300 to 2900 K) at 63 to 79 K/ps, with its pressure corrected to DFT's, to 45% of their starting temperature, and then to 300 K in a few ps. VASP, in r²SCAN at one k-point, with collinear spin from a ferromagnetic start, then relaxed each glass's atoms and volume at 0 K. So fast a quench leaves more disorder than a real glass has, and the composition may really crystallise or unmix.", "cell": "Number 1 of 4. One cell's values scatter about the glass's.", "atoms_in_the_cell": {"B": 24, "Co": 18, "Fe": 58}, "structure": {"method": "A learned potential's quench, relaxed in r²SCAN by VASP.", "cubic_cell_side_angstrom": 10.034, "positions_angstrom": {"B": [[7.5, 5.63, 3.39], [3.79, 4.48, 3.04], [8.37, 2.19, 1.76], [0.94, 3.62, 4.22], [4.93, 4.46, 8.1], [6.76, 8.09, 5.26], [3.81, 2.69, 3.53], [6.43, 9.81, 4.27], [6.5, 1.63, 7.1], [2.14, 5.39, 9.64], [4.15, 9.5, 6.49], [5.76, 9.54, 0.32], [1.26, 1.28, 2.2], [9.67, 2.61, 7.63], [8.82, 8.76, 2.62], [2.67, 2.04, 8.57], [2.35, 6.02, 5.53], [4.82, 7.51, 2.53], [3.05, 7.99, 8.93], [7.65, 2.74, 3.35], [6.06, 7.1, 8.58], [9.56, 0.81, 4.99], [1.16, 7.59, 2.43], [0.46, 1.43, 6.48]], "Co": [[6.73, 1.34, 0.91], [5.64, 5.64, 2.43], [9.86, 7.25, 6.95], [9.32, 4.86, 7.32], [5.69, 1.73, 3.08], [2.95, 8.25, 2.83], [1.68, 9.61, 0.99], [4.85, 8.57, 4.53], [1.33, 3.26, 6.6], [7.69, 4.3, 5.08], [5.86, 7.41, 0.66], [2.21, 1.89, 0.49], [1.89, 5.49, 7.5], [0.12, 2.85, 1.0], [2.87, 4.06, 4.83], [7.97, 6.09, 1.41], [1.12, 8.37, 8.64], [7.59, 8.18, 7.26]], "Fe": [[4.06, 6.3, 8.81], [1.77, 5.65, 3.23], [8.52, 2.0, 9.47], [7.77, 3.14, 7.34], [0.44, 5.27, 5.32], [0.66, 1.11, 8.67], [7.62, 8.91, 0.89], [6.73, 5.42, 7.48], [8.55, 0.79, 6.99], [6.19, 9.82, 6.32], [3.53, 3.2, 7.14], [3.57, 5.67, 1.28], [7.06, 3.79, 1.61], [7.88, 0.47, 2.98], [9.75, 2.03, 3.27], [8.42, 4.44, 9.56], [0.21, 6.21, 9.1], [6.01, 2.91, 9.01], [2.76, 9.98, 8.86], [8.33, 6.57, 5.31], [9.74, 7.9, 0.9], [5.67, 3.46, 6.33], [9.51, 0.46, 1.14], [5.44, 9.54, 2.36], [2.0, 7.21, 0.55], [2.81, 7.83, 6.76], [5.28, 7.52, 6.67], [6.83, 0.3, 8.76], [1.0, 3.69, 9.02], [4.58, 3.22, 1.5], [4.62, 1.2, 7.77], [4.42, 1.1, 0.21], [9.06, 9.26, 8.86], [1.8, 1.71, 4.54], [4.92, 8.83, 8.57], [3.89, 8.6, 0.73], [3.48, 3.82, 9.47], [6.03, 6.11, 4.92], [0.55, 9.4, 6.33], [5.92, 5.19, 9.93], [0.56, 5.19, 1.17], [8.0, 6.89, 9.19], [6.98, 7.75, 3.15], [3.28, 0.78, 2.6], [4.15, 5.47, 6.44], [2.03, 3.31, 2.44], [0.58, 9.59, 3.35], [9.29, 4.39, 3.12], [4.51, 1.35, 5.14], [2.45, 0.86, 6.74], [1.17, 7.56, 4.74], [9.4, 2.87, 5.44], [2.73, 9.48, 4.82], [8.59, 8.98, 4.85], [5.62, 3.84, 4.01], [7.27, 1.65, 5.07], [9.43, 6.87, 3.18], [3.86, 6.36, 4.11]]}}, "density": {"method": "The volume that VASP's r²SCAN gave after the learned potential's quench.", "known_error": "Against 31 measured amorphous metals it was 3% high on average, and its root-mean-square error in a change was 9%.", "g_per_cm3": 7.49}}